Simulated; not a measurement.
{"formula": "Y7CoCl12", "space_group": "R-3", "property": "refractive index and optical absorption", "method": {"name": "r²SCAN+rVV10 by independent particles, moved to HSE06's gap, without excitons, local fields, phonons or spin–orbit coupling", "program": "dft", "known_error": "In our tests on 54 crystals with direct gaps over 1.2 eV, it missed the refractive index measured below the gap by 3% on average, while Abbe numbers were about a quarter too high, and absorption near the edge was often only half the measured."}, "notes": ["The onsets share the error of HSE06's gap. In our tests on eight compounds of Cr, Fe, Co or Ni without moments, HSE06's gap was always wider than the measured one, by 0.5 to 2.3 eV, about as much as it lay above plain r²SCAN's.", "Coordinates of k are in the reciprocal axes of the conventional cell."], "caution": "Some of these results are doubtful; see the notes after them.", "structure": {"cell": {"a": 13.854, "c": 9.792}, "sites": [["Y", "3a", 0, 0, 0], ["Y", "18f", 0.0417, 0.1681, 0.3529], ["Co", "3b", 0, 0, 0.5], ["Cl", "18f", 0.0185, 0.5845, 0.1577], ["Cl", "18f", 0.045, 0.1725, 0.8409]], "relaxed_in": "r²SCAN+rVV10", "starting_structure": "a guess, made by putting other elements into another crystal's structure, and relaxing or resizing it with learned potentials"}, "values": {"refractive_index_at_long_wavelengths": 2.54, "electronic_permittivity": 6.43, "refractive_index_at_589_nm": 1.68, "refractive_index_at_589_nm_by_polarisation": {"across c": 1.62, "along c": 1.93}, "birefringence_at_long_wavelengths": 0.257, "birefringence_at_589_nm": 0.309, "abbe_number": null, "onset_of_direct_absorption_at_1_per_μm_eV": 0.82, "onset_above_band_gap_eV": 0.03, "onset_of_direct_absorption_at_10_per_μm_eV": 1.03, "direct_absorption_at_589_nm_per_μm": 19, "efficiency_of_an_ideal_solar_cell_0.5_μm_thick_by_direct_absorption_percent": 24.1}, "ground_state": {"method": "r²SCAN+rVV10", "program": "dft", "energy_above_hull_meV_per_atom": 8, "magnetic_order": "none"}, "notes_on_the_results": {"notes": ["Every transition is moved up by 0.39 eV, which makes the least direct gap 0.80 eV, as in HSE06. That is also its band gap, to within 0.02 eV.", "The transition across r²SCAN+rVV10's least direct gap, at the zone-boundary point k = (0.5, 0, 0.5), is forbidden or nearly so: its Kane energy 2|p|²/m is under 0.01 eV. No transition at that point up to 3.0 eV higher has a mean Kane energy of 1 eV.", "The polarisations' onsets lie close together: their spread, from where one reaches 1 per μm to where all do, is 0.04 eV.", "Up to 8 eV, the mean ε₂, smoothed by 0.1 eV, has 5 peaks, of which the lowest in energy and the most prominent are 5.1 at 1.1 eV, 4.4 at 2.0 eV, 2.0 at 2.9 eV and 5.7 at 4.4 eV.", "Light of 589 nm lies above the direct gap, so the index there is the real part of a complex one, which we haven't tested and which can change fast with the wavelength. The mean index doesn't rise from 656 nm to 486, where it is 2.56 and 2.06, so it has no Abbe number.", "Sunlight (AM1.5G) offers 55.0 mA/cm² above the band gap of 0.79 eV, of which a film 500 nm thick on a mirror, with no reflection at its front, absorbs 51.6. With only the radiative loss of a perfect absorber with that gap, a film's efficiency would be 24.1%.", "If this gap lies between the filled and the empty d levels of Co, HSE06 may overstate it, since in pyrite it sets such levels over 1 eV farther apart than GW does (Zhang and Jiang, 2021, Front. Chem. 9, 747972). The onsets would then be too high, and the index too low.", "The remaining notes are on the crystal's structure and ground state.", "In r²SCAN+rVV10, a gap as narrow as this crystal's is often half the real one, or less."]}, "run_times": {"this_property": ["HSE06 single point with band energies (20 atoms, 28 k-points, bands at 5 k-points): 90 s on 16 vCPUs (Intel Xeon).", "HSE06 single point (20 atoms, 28 k-points): 34 s on 16 vCPUs (Intel Xeon).", "r²SCAN+rVV10 single point with independent-particle optics (20 atoms, 4×4×4 k-mesh, 226 bands, k·p interpolation between the k-points): 35 s on 16 vCPUs (Intel Xeon).", "r²SCAN+rVV10 single point with independent-particle optics (20 atoms, 4×4×4 k-mesh, 1 k-point for the optics, 66 empty bands): 23 s on 16 vCPUs (Intel Xeon).", "Together these used 49 vCPU-minutes."]}}